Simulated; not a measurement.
{"formula": "RbSbSe2", "space_group": "P-1", "property": "effective masses", "method": {"name": "r²SCAN+rVV10 without spin–orbit coupling or phonons, as the bare bands' conductivity masses, averaged over each edge's carriers at 300 K", "program": "The DFT code and BoltzTraP2 26.3.1", "known_error": "In our tests against HSE06 with spin–orbit coupling, r²SCAN's mean masses were 8% off for the electrons of 12 semiconductors and 13% off for the holes of nine, which were mostly too light."}, "notes": ["A carrier's mass is the harmonic mean over directions.", "The distance to the next band is the least at one k-point, among the states within 0.1 eV of the edge.", "Spin–orbit coupling on its heavy atoms can change the masses markedly.", "Coordinates of k are in the reciprocal axes of the conventional cell.", "The remaining notes are on the crystal's structure and ground state.", "The gap in r²SCAN+rVV10 is typically 20 to 30% too narrow, by our tests."], "structure": {"cell": {"a": 6.632, "b": 6.69, "c": 12.632, "alpha": 101.14, "beta": 99.34, "gamma": 104.26}, "sites": [["Rb", "2i", 0.173, 0.4386, 0.348], ["Rb", "2i", 0.2152, 0.8919, 0.0784], ["Sb", "2i", 0.2787, 0.9845, 0.5845], ["Sb", "2i", 0.3003, 0.4121, 0.8478], ["Se", "2i", 0.2523, 0.0107, 0.818], ["Se", "2i", 0.2846, 0.3795, 0.6231], ["Se", "2i", 0.2979, 0.4218, 0.0925], ["Se", "2i", 0.3225, 0.9815, 0.3646]], "relaxed_in": "r²SCAN+rVV10", "starting_structure": "a calculated one from the Open Quantum Materials Database"}, "values": {"electron_mass_mₑ": 0.7, "electron_masses_by_direction_mₑ": {"at 4° from b": 0.26, "at 5° from the normal to the ab plane": 3.9, "at 16° from the normal to the bc plane": 7.8}, "electron_density_of_states_mass_mₑ": 2.2, "effective_density_of_conduction_states_at_300_K_per_cm3": 8.3e+19, "conduction_bottom_at": "near k = (0.15, −0.49, 0.36)", "distance_to_the_next_conduction_band_eV": 0.01, "hole_mass_mₑ": 3.0, "hole_masses_by_direction_mₑ": {"at 6° from [111]": 1.4, "at 21° from b": 5.7, "at 32° from [10−1]": 10}, "hole_density_of_states_mass_mₑ": 6.5, "effective_density_of_valence_states_at_300_K_per_cm3": 4.2e+20, "valence_top_at": "zone-boundary point k = (0.5, 0, 0)", "distance_to_the_next_valence_band_eV": 0.04}, "ground_state": {"method": "r²SCAN+rVV10", "program": "dft", "energy_above_hull_meV_per_atom": 0, "magnetic_order": "none"}, "run_times": {"this_property": ["r²SCAN+rVV10 single point with band energies, 6 runs (16 atoms, 24 k-points): from 8 s (bands at 2 k-points) to 98 s (bands at 271 k-points) on 16 vCPUs, summing to 5.3 min.", "BoltzTraP2, band interpolation and Boltzmann transport (16 atoms, 7 bands, 578 irreducible k-points): 9 s on 4 vCPUs (AMD EPYC).", "Together these used 86 vCPU-minutes."]}}